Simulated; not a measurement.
{"formula": "Na6NiF8", "space_group": "Fm-3m", "property": "band gap", "method": {"name": "HSE06, without phonons or spin–orbit coupling", "program": "dft", "known_error": "In our tests on 44 magnetic insulators of 3d metals, HSE06 missed the measured gap, mostly an edge of absorption, by 0.7 eV on average, and was usually too wide."}, "notes": ["Excitations within a partly filled d shell can absorb light far below this gap.", "The remaining notes are on the crystal's structure and ground state.", "r²SCAN+U can choose the wrong magnetic order, or give one to a crystal that really has none."], "caution": "The crystal's structure or ground state is in some doubt; see the notes after the results.", "structure": {"cell": {"a": 9.143}, "sites": [["Na", "24d", 0, 0.25, 0.25], ["Ni", "4a", 0, 0, 0], ["F", "8c", 0.25, 0.25, 0.25], ["F", "24e", 0.2207, 0, 0]], "relaxed_in": "r²SCAN+U (U = 2.4 eV on Ni)", "starting_structure": "a calculated one, made by putting other elements into a structure from the Materials Project or the Crystallography Open Database and relaxing it with the learned potential PET-OMat"}, "values": {"band_gap_eV": 6.52, "gap_type": "direct", "valence_top_at": "X", "conduction_bottom_at": "X", "least_direct_gap_eV": 6.52, "sizes_of_the_largest_moments_within_atomic_spheres_μB": {"Ni": 1.75}}, "ground_state": {"method": "r²SCAN+U", "program": "dft", "energy_above_hull_meV_per_atom": 0, "band_gap_eV": 5.44, "magnetic_order": "ferromagnetic", "kind_of_order_is_decided_in_this_method": false}, "notes_on_the_results": {"notes": ["Both edges belong to the minority spin.", "The remaining notes are on the crystal's structure and ground state.", "The magnetic order is undecided, since the lowest states are too close to rank with confidence.", "The gap depends on the order: in r²SCAN+U and on the same k-points, another state, with opposed spins and no net moment, has a gap that is 0.05 eV wider."]}, "run_times": {"this_property": ["HSE06 single point with band energies (15 atoms, 3×3×3 k-mesh, bands at 3 k-points, spin-polarised): 29 s on 16 vCPUs (Intel Xeon)."]}}